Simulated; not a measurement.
{"formula": "LaPdSn2", "space_group": "Cmcm", "property": "relaxed structure and formation energy", "method": {"name": "r²SCAN", "program": "dft", "known_error": "On alloys and other crystals with few anions or none in our tests, it missed measured formation enthalpies by 0.05 eV per atom and volumes by 1.5% on average."}, "notes": ["A learned potential took the relaxation's first steps, and DFT finished it. No distortion of lower symmetry was looked for, except any that an order of spins or orbitals brings, so the crystal may be unstable against one.", "The values with spin–orbit coupling rest on a further run, with no atom moved. All the others leave it out.", "The hull is built from a list of measured and predicted phases of these elements, in the same method. Most of those were relaxed by a learned potential and then loosely by DFT, which in a few left the potential's cell as it was.", "In our tests the cohesive energies of 22 transition metals missed by 0.4 eV per atom on average, and a compound carries its elements' errors in proportion.", "The states at the Fermi level are averaged over about 0.1 eV.", "A label such as Sn1 counts that element's sites, in the structure's order.", "The relaxed crystal is itself among the listed phases, one from the Materials Project.", "r²SCAN puts grey tin, the reference for Sn, about 0.1 eV per atom too far below white tin, the metal (against the real difference in Mehl et al., arXiv:2010.07168). So a metal's formation energy can be about 0.1 eV too high for each Sn atom, as our fit to measured intermetallics also finds, with a wide scatter. That changes its energy above the hull only where elemental Sn is a competing phase."], "structure": {"cell": {"a": 4.553, "b": 19.24, "c": 4.634}, "sites": [["La", "4c", 0, 0.1081, 0.25], ["Pd", "4c", 0, 0.323, 0.25], ["Sn", "4c", 0, 0.458, 0.25], ["Sn", "4c", 0, 0.7488, 0.25]], "relaxed_in": "r²SCAN", "before_relaxation": {"source": "a calculated one from the Materials Project", "space_group": "Cmcm", "cell": {"a": 4.557, "b": 19.259, "c": 4.633}, "sites": [["La", "4c", 0, 0.1086, 0.25], ["Pd", "4c", 0, 0.323, 0.25], ["Sn", "4c", 0, 0.4581, 0.25], ["Sn", "4c", 0, 0.7489, 0.25]]}}, "values": {"formation_energy_eV_per_atom": -0.85, "energy_above_hull_meV_per_atom": 0, "cohesive_energy_eV_per_atom": 4.49, "band_gap_eV": 0.0, "states_at_fermi_level_per_eV_per_atom": 0.42, "unenhanced_sommerfeld_coefficient_mJ_per_K2_per_mol_of_atoms": 0.98, "density_g_per_cm3": 7.9, "volume_Å3_per_atom": 25.37, "magnetic_order": "none", "formation_energy_with_spin_orbit_eV_per_atom": -0.849, "band_gap_with_spin_orbit_eV": 0.0, "states_at_fermi_level_with_spin_orbit_per_eV_per_atom": 0.42, "dimensions_of_bonding": 3, "is_polar": false, "nearest_neighbours_Å": {"Pd–Sn": 2.6, "La–Sn": 3.49}, "neighbours": {"La": "10 Sn at 3.49 to 3.68 Å and 4 Pd at 3.51 Å", "Pd": "5 Sn (1 at 2.60, 2 at 2.69 and 2 at 2.70 Å) and 4 La at 3.51 Å", "Sn1": "1 Pd at 2.60 Å, 2 Sn at 2.83 Å and 6 La (4 at 3.49 and 2 at 3.68 Å)", "Sn2": "4 Pd (2 at 2.69 and 2 at 2.70 Å), 4 Sn at 3.25 Å and 4 La (2 at 3.54 and 2 at 3.60 Å) [distorted cuboctahedron]"}, "lowest_mixture_of_other_formulas": [{"formula": "La3Pd4Sn6", "space_group": "Pnma", "share_of_atoms": 0.65, "formation_energy_eV_per_atom": -0.867, "structure_is_from": "the Materials Project"}, {"formula": "La2PdSn4", "space_group": "Pnma", "share_of_atoms": 0.35, "formation_energy_eV_per_atom": -0.807, "structure_is_by_analogy": true}], "energy_above_that_mixture_meV_per_atom": -4}, "notes_on_the_results": {"notes": ["The formation energy is relative to double hcp La, fcc Pd (ferromagnetic in r²SCAN, unlike the real metal; the moments lower it by about 10 meV per atom) and grey Sn.", "Another structure of this formula, one from Alexandria in space group Cmcm too, lies 5 meV per atom above the crystal, which counts as a tie, and its volume is about 2% smaller.", "No lower state came from starting with parallel or opposed spins."]}, "run_times": {"relaxation_and_ground_state": ["r²SCAN single point, 8 runs (8 atoms): from 5 s (160 k-points, light settings) to 53 s (160 k-points, spin-polarised, light settings) on 4 vCPUs (AMD EPYC), summing to 3.3 min.", "r²SCAN single point, 4 runs (16 atoms, spin-polarised, light settings): from 14 s (80 k-points) to 92 s (144 k-points) on 16 vCPUs (AMD EPYC), summing to 2.5 min.", "r²SCAN relaxation (8 atoms, 216 k-points, 7 steps): 24 s on 16 vCPUs (AMD EPYC).", "r²SCAN single point with band energies (8 atoms, 280 k-points, bands at 214 k-points): 8 s on 16 vCPUs (AMD EPYC).", "r²SCAN single point with density of states (8 atoms, 100 k-points, 800-point k-mesh for the density of states): 23 s on 4 vCPUs (AMD EPYC).", "r²SCAN+SOC single point with density of states (8 atoms, 100 k-points, 800-point k-mesh for the density of states): 90 s on 16 vCPUs (AMD EPYC).", "Together these used 88 vCPU-minutes."]}}